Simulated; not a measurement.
{"material": "amorphous Si₀.₈Hf₀.₂O₁.₇₁N₀.₁₉ on GaN", "family": "amorphous insulators on GaN and silicon carbide", "design": {"channel": "GaN", "host": "Si", "guest": "Hf", "share": 0.2, "nitrogen": 0.1}, "what": "one periodic stack of amorphous Si₀.₈Hf₀.₂O₁.₇₁N₀.₁₉ and GaN(0001), with two interfaces", "formula": "Ga120Hf8H18N128O77Si32", "method": "Quenched from the melt with the learned potential PET-MAD, and partly relaxed in r²SCAN with the channel's inner planes held. The barriers use this stack's line-up, HSE06 edges for the channel, and dielectric-dependent PBE0 edges for the vibrating glass. The channel is two mirrored halves, whose backs are capped with hydrogen and face each other across a gap.", "check_against_measurements": {"summary": "Barriers for holes were compared with 18 photoemission values from three groups, mostly of simple oxides on GaN. A change of insulator within one group's values was 0.63 eV off, against 1.03 eV for predicting no change, but among the metal oxides alone it was hardly better than predicting no change. Barriers for electrons failed the same check (1.6 eV off, no better than no change), and oxynitrides, the interface's own dipole and the other properties are unchecked.", "properties": {"barrier for holes": {"bar": "missed, with an error in a change of 0.63 eV, where 0.5 was allowed and predicting no change gives 1.03", "least_change_taken_as_resolved": "0.65 eV"}}, "failed": {"barrier for electrons": "an error in a change of 1.63 eV, against a bar of 0.50 and 1.60 for predicting no change"}}, "known_limit": "Against 12 measured cases on GaN and SiC, ten of this method's conduction edges were within about 0.8 eV, as often high as low. MgO's was about 3 eV too low, and that of an oxide of Al and Ti 1.5 eV too high. So a change in the barrier for electrons between insulators was no better than predicting none.", "caveats": ["By our own rule, a cell is partly crystallised if its cations' strongest Bragg peak is over half a perfect crystal's. Glassy ones have 0.15 to 0.4 of it, and some lie between.", "The hybrid's gaps of these glasses can miss those of real films by about 2 eV either way. Silica's is 9.9 eV against a measured 8.9 (Afanas'ev and Stesmans, 2000), and MgO's barriers on GaN are 2.3 eV for holes and 0.1 for electrons, against a measured 1.2 and 2.8 (Supardan and colleagues, 2019)."], "against_photoemission": "This very pair wasn't compared. In the check's SiO₂ on GaN, the barrier for holes is within 0.1 eV of the median of 2 series of measurements (whose values span 1.2 eV). Nitrogen moves the valence edge, and this design may miss by another amount.", "quench_ps": 13.8, "partly_crystallised": false, "strongest_bragg_peak_of_the_cations": 0.264, "barriers_ev": {"electrons": 2.464, "holes": 1.941}, "r2scan_gap_at_one_k_point_ev": 2.23, "largest_force_left_ev_angstrom": 0.023, "structure_from_learned_potential": {"lattice_angstrom": [[9.567, 5.524, 0.0], [-9.567, 5.524, 0.0], [0.0, 0.0, 47.339]], "sites_fractional": [["Ga", 0.0045, 0.5018, 0.598], ["Ga", 0.1527, 0.8203, 0.5906], ["Ga", 0.0001, 0.0013, 0.5916], ["Ga", 0.1709, 0.3317, 0.5923], ["Ga", 0.3315, 0.6701, 0.5906], ["Ga", 0.3348, 0.1637, 0.5917], ["Ga", 0.5047, 0.5, 0.5905], ["Ga", 0.6657, 0.8338, 0.5936], ["Ga", 0.5024, 0.0044, 0.5921], ["Ga", 0.6743, 0.3353, 0.5943], ["Ga", 0.8295, 0.6651, 0.5953], ["Ga", 0.8321, 0.1664, 0.5922], ["N", 0.162, 0.6587, 0.5774], ["N", 0.3262, 0.9919, 0.5795], ["N", 0.1699, 0.1678, 0.5787], ["N", 0.3349, 0.5013, 0.5796], ["N", 0.5, 0.836, 0.5794], ["N", 0.5057, 0.332, 0.579], ["N", 0.666, 0.6683, 0.5785], ["N", 0.8316, 0.0009, 0.5788], ["N", 0.6692, 0.1689, 0.5783], ["N", 0.8404, 0.5039, 0.5809], ["N", 0.9929, 0.8317, 0.5792], ["N", 0.0035, 0.3329, 0.5808], ["Ga", 0.1648, 0.6644, 0.5373], ["Ga", 0.3323, 0.9985, 0.538], ["Ga", 0.1671, 0.1669, 0.5376], ["Ga", 0.3334, 0.5001, 0.5377], ["Ga", 0.5008, 0.8341, 0.538], ["Ga", 0.5019, 0.3331, 0.5378], ["Ga", 0.6676, 0.6675, 0.5378], ["Ga", 0.8326, 0.0002, 0.5379], ["Ga", 0.6674, 0.1677, 0.5377], ["Ga", 0.8353, 0.5011, 0.5394], ["Ga", 0.998, 0.8324, 0.5379], ["Ga", 0.0004, 0.3343, 0.5388], ["N", 0.0, 0.5, 0.5243], ["N", 0.1667, 0.8333, 0.5243], ["N", 0.0, 0.0, 0.5243], ["N", 0.1667, 0.3333, 0.5243], ["N", 0.3333, 0.6667, 0.5243], ["N", 0.3333, 0.1667, 0.5243], ["N", 0.5, 0.5, 0.5243], ["N", 0.6667, 0.8333, 0.5243], ["N", 0.5, 0.0, 0.5243], ["N", 0.6667, 0.3333, 0.5243], ["N", 0.8333, 0.6667, 0.5243], ["N", 0.8333, 0.1667, 0.5243], ["Ga", 0.0, 0.5, 0.483], ["Ga", 0.1667, 0.8333, 0.483], ["Ga", 0.0, 0.0, 0.483], ["Ga", 0.1667, 0.3333, 0.483], ["Ga", 0.3333, 0.6667, 0.483], ["Ga", 0.3333, 0.1667, 0.483], ["Ga", 0.5, 0.5, 0.483], ["Ga", 0.6667, 0.8333, 0.483], ["Ga", 0.5, 0.0, 0.483], ["Ga", 0.6667, 0.3333, 0.483], ["Ga", 0.8333, 0.6667, 0.483], ["Ga", 0.8333, 0.1667, 0.483], ["N", 0.1667, 0.6667, 0.4694], ["N", 0.3333, 1.0, 0.4694], ["N", 0.1667, 0.1667, 0.4694], ["N", 0.3333, 0.5, 0.4694], ["N", 0.5, 0.8333, 0.4694], ["N", 0.5, 0.3333, 0.4694], ["N", 0.6667, 0.6667, 0.4694], ["N", 0.8333, 1.0, 0.4694], ["N", 0.6667, 0.1667, 0.4694], ["N", 0.8333, 0.5, 0.4694], ["N", 0.0, 0.8333, 0.4694], ["N", 1.0, 0.3333, 0.4694], ["Ga", 0.1667, 0.6667, 0.4281], ["Ga", 0.3333, 1.0, 0.4281], ["Ga", 0.1667, 0.1667, 0.4281], ["Ga", 0.3333, 0.5, 0.4281], ["Ga", 0.5, 0.8333, 0.4281], ["Ga", 0.5, 0.3333, 0.4281], ["Ga", 0.6667, 0.6667, 0.4281], ["Ga", 0.8333, 1.0, 0.4281], ["Ga", 0.6667, 0.1667, 0.4281], ["Ga", 0.8333, 0.5, 0.4281], ["Ga", 0.0, 0.8333, 0.4281], ["Ga", 1.0, 0.3333, 0.4281], ["N", 0.0, 0.5, 0.4146], ["N", 0.1667, 0.8333, 0.4146], ["N", 0.0, 0.0, 0.4146], ["N", 0.1667, 0.3333, 0.4146], ["N", 0.3333, 0.6667, 0.4146], ["N", 0.3333, 0.1667, 0.4146], ["N", 0.5, 0.5, 0.4146], ["N", 0.6667, 0.8333, 0.4146], ["N", 0.5, 0.0, 0.4146], ["N", 0.6667, 0.3333, 0.4146], ["N", 0.8333, 0.6667, 0.4146], ["N", 0.8333, 0.1667, 0.4146], ["Ga", 0.0, 0.5, 0.3732], ["Ga", 0.1667, 0.8333, 0.3732], ["Ga", 0.0, 0.0, 0.3732], ["Ga", 0.1667, 0.3333, 0.3732], ["Ga", 0.3333, 0.6667, 0.3732], ["Ga", 0.3333, 0.1667, 0.3732], ["Ga", 0.5, 0.5, 0.3732], ["Ga", 0.6667, 0.8333, 0.3732], ["Ga", 0.5, 0.0, 0.3732], ["Ga", 0.6667, 0.3333, 0.3732], ["Ga", 0.8333, 0.6667, 0.3732], ["Ga", 0.8333, 0.1667, 0.3732], ["N", 0.1667, 0.6667, 0.3597], ["N", 0.3333, 1.0, 0.3597], ["N", 0.1667, 0.1667, 0.3597], ["N", 0.3333, 0.5, 0.3597], ["N", 0.5, 0.8333, 0.3597], ["N", 0.5, 0.3333, 0.3597], ["N", 0.6667, 0.6667, 0.3597], ["N", 0.8333, 1.0, 0.3597], ["N", 0.6667, 0.1667, 0.3597], ["N", 0.8333, 0.5, 0.3597], ["N", 0.0, 0.8333, 0.3597], ["N", 1.0, 0.3333, 0.3597], ["H", 0.3333, 1.0, 0.3382], ["H", 0.1667, 0.1667, 0.3382], ["H", 0.3333, 0.5, 0.3382], ["H", 0.5, 0.8333, 0.3382], ["H", 0.6667, 0.6667, 0.3382], ["H", 0.6667, 0.1667, 0.3382], ["H", 0.8333, 0.5, 0.3382], ["H", 0.0, 0.8333, 0.3382], ["H", 1.0, 0.3333, 0.3382], ["Ga", 0.0017, 0.502, 0.0021], ["Ga", 0.1719, 0.8376, 0.9998], ["Ga", 0.0016, 0.0042, 0.0063], ["Ga", 0.1712, 0.3422, 0.9977], ["Ga", 0.3426, 0.6766, 0.9989], ["Ga", 0.3259, 0.162, 0.0013], ["Ga", 0.4994, 0.5005, 0.9972], ["Ga", 0.6714, 0.8362, 0.0], ["Ga", 0.4997, 0.0098, 0.9983], ["Ga", 0.6683, 0.3352, 0.0005], ["Ga", 0.834, 0.669, 0.998], ["Ga", 0.8352, 0.1711, 0.0028], ["N", 0.1709, 0.6686, 0.0133], ["N", 0.3321, 0.9989, 0.015], ["N", 0.1655, 0.1746, 0.014], ["N", 0.3376, 0.5064, 0.0124], ["N", 0.5085, 0.8451, 0.0129], ["N", 0.4976, 0.3326, 0.012], ["N", 0.6667, 0.6646, 0.0126], ["N", 0.8357, 0.0046, 0.0149], ["N", 0.6665, 0.169, 0.0145], ["N", 0.8357, 0.5056, 0.0141], ["N", 0.0017, 0.836, 0.0128], ["N", 0.0066, 0.3386, 0.0142], ["Ga", 0.1681, 0.6669, 0.0546], ["Ga", 0.3337, 0.9993, 0.0552], ["Ga", 0.1679, 0.1695, 0.0555], ["Ga", 0.3343, 0.5012, 0.0538], ["Ga", 0.5012, 0.8357, 0.0541], ["Ga", 0.5002, 0.334, 0.054], ["Ga", 0.6664, 0.6655, 0.054], ["Ga", 0.8322, 0.0002, 0.056], ["Ga", 0.6654, 0.1663, 0.055], ["Ga", 0.8335, 0.5007, 0.0549], ["Ga", 0.0002, 0.8317, 0.055], ["Ga", 0.002, 0.3344, 0.0551], ["N", 0.0, 0.5, 0.0684], ["N", 0.1667, 0.8333, 0.0684], ["N", 0.0, 0.0, 0.0684], ["N", 0.1667, 0.3333, 0.0684], ["N", 0.3333, 0.6667, 0.0684], ["N", 0.3333, 0.1667, 0.0684], ["N", 0.5, 0.5, 0.0684], ["N", 0.6667, 0.8333, 0.0684], ["N", 0.5, 0.0, 0.0684], ["N", 0.6667, 0.3333, 0.0684], ["N", 0.8333, 0.6667, 0.0684], ["N", 0.8333, 0.1667, 0.0684], ["Ga", 0.0, 0.5, 0.1097], ["Ga", 0.1667, 0.8333, 0.1097], ["Ga", 0.0, 0.0, 0.1097], ["Ga", 0.1667, 0.3333, 0.1097], ["Ga", 0.3333, 0.6667, 0.1097], ["Ga", 0.3333, 0.1667, 0.1097], ["Ga", 0.5, 0.5, 0.1097], ["Ga", 0.6667, 0.8333, 0.1097], ["Ga", 0.5, 0.0, 0.1097], ["Ga", 0.6667, 0.3333, 0.1097], ["Ga", 0.8333, 0.6667, 0.1097], ["Ga", 0.8333, 0.1667, 0.1097], ["N", 0.1667, 0.6667, 0.1232], ["N", 0.3333, 1.0, 0.1232], ["N", 0.1667, 0.1667, 0.1232], ["N", 0.3333, 0.5, 0.1232], ["N", 0.5, 0.8333, 0.1232], ["N", 0.5, 0.3333, 0.1232], ["N", 0.6667, 0.6667, 0.1232], ["N", 0.8333, 1.0, 0.1232], ["N", 0.6667, 0.1667, 0.1232], ["N", 0.8333, 0.5, 0.1232], ["N", 0.0, 0.8333, 0.1232], ["N", 1.0, 0.3333, 0.1232], ["Ga", 0.1667, 0.6667, 0.1646], ["Ga", 0.3333, 1.0, 0.1646], ["Ga", 0.1667, 0.1667, 0.1646], ["Ga", 0.3333, 0.5, 0.1646], ["Ga", 0.5, 0.8333, 0.1646], ["Ga", 0.5, 0.3333, 0.1646], ["Ga", 0.6667, 0.6667, 0.1646], ["Ga", 0.8333, 1.0, 0.1646], ["Ga", 0.6667, 0.1667, 0.1646], ["Ga", 0.8333, 0.5, 0.1646], ["Ga", 0.0, 0.8333, 0.1646], ["Ga", 1.0, 0.3333, 0.1646], ["N", 0.0, 0.5, 0.1781], ["N", 0.1667, 0.8333, 0.1781], ["N", 0.0, 0.0, 0.1781], ["N", 0.1667, 0.3333, 0.1781], ["N", 0.3333, 0.6667, 0.1781], ["N", 0.3333, 0.1667, 0.1781], ["N", 0.5, 0.5, 0.1781], ["N", 0.6667, 0.8333, 0.1781], ["N", 0.5, 0.0, 0.1781], ["N", 0.6667, 0.3333, 0.1781], ["N", 0.8333, 0.6667, 0.1781], ["N", 0.8333, 0.1667, 0.1781], ["Ga", 0.0, 0.5, 0.2195], ["Ga", 0.1667, 0.8333, 0.2195], ["Ga", 0.0, 0.0, 0.2195], ["Ga", 0.1667, 0.3333, 0.2195], ["Ga", 0.3333, 0.6667, 0.2195], ["Ga", 0.3333, 0.1667, 0.2195], ["Ga", 0.5, 0.5, 0.2195], ["Ga", 0.6667, 0.8333, 0.2195], ["Ga", 0.5, 0.0, 0.2195], ["Ga", 0.6667, 0.3333, 0.2195], ["Ga", 0.8333, 0.6667, 0.2195], ["Ga", 0.8333, 0.1667, 0.2195], ["N", 0.1667, 0.6667, 0.233], ["N", 0.3333, 1.0, 0.233], ["N", 0.1667, 0.1667, 0.233], ["N", 0.3333, 0.5, 0.233], ["N", 0.5, 0.8333, 0.233], ["N", 0.5, 0.3333, 0.233], ["N", 0.6667, 0.6667, 0.233], ["N", 0.8333, 1.0, 0.233], ["N", 0.6667, 0.1667, 0.233], ["N", 0.8333, 0.5, 0.233], ["N", 0.0, 0.8333, 0.233], ["N", 1.0, 0.3333, 0.233], ["H", 0.3333, 1.0, 0.2545], ["H", 0.1667, 0.1667, 0.2545], ["H", 0.3333, 0.5, 0.2545], ["H", 0.5, 0.8333, 0.2545], ["H", 0.6667, 0.6667, 0.2545], ["H", 0.6667, 0.1667, 0.2545], ["H", 0.8333, 0.5, 0.2545], ["H", 0.0, 0.8333, 0.2545], ["H", 1.0, 0.3333, 0.2545], ["Si", 0.2155, 0.755, 0.6452], ["O", 0.9341, 0.993, 0.7804], ["Si", 0.3852, 0.112, 0.9457], ["O", 0.0188, 0.8117, 0.8536], ["Si", 0.4059, 0.0761, 0.6471], ["N", 0.721, 0.2098, 0.8351], ["O", 0.7773, 0.6494, 0.6321], ["Hf", 0.2489, 0.217, 0.753], ["O", 0.7455, 0.8506, 0.9652], ["O", 0.4907, 0.1752, 0.8305], ["O", 0.6651, 0.6615, 0.7129], ["O", 0.4265, 0.2604, 0.7304], ["Si", 0.4797, 0.4214, 0.9296], ["Si", 0.3847, 0.7067, 0.9291], ["Si", 0.2549, 0.4976, 0.7289], ["Si", 0.0167, 0.0942, 0.8066], ["Si", 0.353, 0.4287, 0.8694], ["O", 0.031, 0.7155, 0.8974], ["Si", 0.4769, 0.9725, 0.7152], ["O", 0.3249, 0.0283, 0.916], ["O", 0.8083, 0.2974, 0.6816], ["O", 0.2807, 0.8971, 0.8679], ["O", 0.8475, 0.2014, 0.9651], ["O", 0.2823, 0.9167, 0.6532], ["O", 0.1662, 0.7978, 0.9619], ["O", 0.0593, 0.2851, 0.9118], ["O", 0.5161, 0.0541, 0.6293], ["O", 0.5307, 0.7253, 0.917], ["O", 0.2022, 0.5852, 0.8064], ["N", 0.6405, 0.3921, 0.7034], ["O", 0.0155, 0.3751, 0.8357], ["O", 0.2976, 0.299, 0.8465], ["Si", 0.0769, 0.22, 0.7058], ["O", 0.2759, 0.5132, 0.8573], ["Si", 0.5916, 0.1948, 0.8582], ["O", 0.7206, 0.3419, 0.632], ["N", 0.0062, 0.4407, 0.6383], ["O", 0.956, 0.7913, 0.7201], ["Si", 0.6132, 0.1981, 0.8075], ["O", 0.2232, 0.6815, 0.6762], ["Hf", 0.6462, 0.6755, 0.6539], ["N", 0.1577, 0.3983, 0.7002], ["O", 0.8144, 0.9207, 0.7307], ["Si", 0.635, 0.4855, 0.8788], ["O", 0.1867, 0.1668, 0.7106], ["O", 0.1448, 0.2485, 0.7944], ["O", 0.3481, 0.6604, 0.72], ["O", 0.8022, 0.0451, 0.9181], ["O", 0.8621, 0.8242, 0.9002], ["O", 0.4958, 0.481, 0.6305], ["Si", 0.885, 0.0451, 0.753], ["Si", 0.8209, 0.8025, 0.7114], ["O", 0.2602, 0.0972, 0.9658], ["Si", 0.1282, 0.7668, 0.8661], ["O", 0.7109, 0.3508, 0.963], ["O", 0.4258, 0.6236, 0.6698], ["N", 0.3536, 0.1823, 0.6316], ["Hf", 0.8492, 0.0074, 0.6518], ["Si", 0.2642, 0.2271, 0.8157], ["O", 0.2373, 0.5596, 0.9227], ["O", 0.8129, 0.8377, 0.6783], ["O", 0.1216, 0.6297, 0.8546], ["O", 0.4694, 0.2736, 0.9355], ["Si", 0.836, 0.3168, 0.6472], ["Hf", 0.0168, 0.6619, 0.9411], ["O", 0.3167, 0.9369, 0.7166], ["O", 0.6905, 0.333, 0.7876], ["O", 0.1551, 0.4911, 0.7546], ["Si", 0.3851, 0.9577, 0.895], ["O", 0.8223, 0.1676, 0.6335], ["Si", 0.809, 0.4436, 0.7665], ["O", 0.9985, 0.0253, 0.6295], ["Si", 0.47, 0.27, 0.6965], ["Hf", 0.7291, 0.8483, 0.9254], ["O", 0.9554, 0.5101, 0.7832], ["Si", 0.2049, 0.3962, 0.9266], ["Si", 0.6209, 0.0574, 0.756], ["O", 0.0212, 0.1858, 0.7404], ["O", 0.3717, 0.8243, 0.9109], ["Si", 0.8785, 0.2243, 0.8414], ["N", 0.616, 0.1364, 0.7242], ["O", 0.6177, 0.3335, 0.8745], ["O", 0.4586, 0.1388, 0.6791], ["O", 0.2293, 0.3481, 0.635], ["O", 0.4919, 0.887, 0.6882], ["O", 0.6264, 0.5139, 0.912], ["O", 0.5347, 0.0685, 0.881], ["Si", 0.7273, 0.3023, 0.7102], ["O", 0.1314, 0.0663, 0.8225], ["O", 0.2917, 0.6756, 0.6292], ["Si", 0.1229, 0.5822, 0.7769], ["O", 0.787, 0.599, 0.8675], ["O", 0.1799, 0.0197, 0.7605], ["O", 0.9814, 0.481, 0.9605], ["O", 0.4936, 0.5035, 0.9585], ["O", 0.0843, 0.7281, 0.6261], ["O", 0.7762, 0.0908, 0.7638], ["Si", 0.8328, 0.3266, 0.952], ["Si", 0.3698, 0.3328, 0.6436], ["N", 0.3402, 0.3987, 0.9064], ["O", 0.1956, 0.3549, 0.9594], ["O", 0.8372, 0.309, 0.918], ["O", 0.1643, 0.7328, 0.764], ["O", 0.4028, 0.3462, 0.6774], ["O", 0.363, 0.4472, 0.7415], ["O", 0.483, 0.0631, 0.9621], ["O", 0.5545, 0.0704, 0.7855], ["O", 0.8717, 0.6729, 0.9597], ["O", 0.7401, 0.5403, 0.759], ["Hf", 0.1445, 0.8612, 0.7385], ["O", 0.832, 0.38, 0.7371], ["Si", 0.3863, 0.7204, 0.6883], ["Si", 0.8921, 0.2028, 0.907], ["Si", 0.9085, 0.7437, 0.8797], ["O", 0.3733, 0.2645, 0.7904], ["O", 0.9509, 0.1349, 0.6846], ["O", 0.8702, 0.1865, 0.8738], ["Si", 0.1578, 0.5228, 0.8382], ["Hf", 0.5801, 0.4857, 0.7344], ["O", 0.5091, 0.9049, 0.7438], ["Hf", 0.1828, 0.4778, 0.6584], ["N", 0.6709, 0.8393, 0.6331], ["O", 0.3939, 0.7292, 0.9625], ["O", 0.5202, 0.5107, 0.8628], ["O", 0.9029, 0.1099, 0.8246]]}, "structure_after_r2scan": {"lattice_angstrom": [[9.567, 5.524, 0.0], [-9.567, 5.524, 0.0], [0.0, 0.0, 47.339]], "sites_fractional": [["Ga", 0.0028, 0.5008, 0.5982], ["Ga", 0.1513, 0.8179, 0.5905], ["Ga", 0.999, 0.0, 0.5917], ["Ga", 0.1692, 0.3302, 0.5922], ["Ga", 0.3304, 0.6684, 0.5906], ["Ga", 0.3336, 0.1619, 0.5917], ["Ga", 0.5032, 0.4978, 0.5907], ["Ga", 0.6643, 0.8316, 0.5939], ["Ga", 0.5009, 0.0027, 0.5924], ["Ga", 0.673, 0.3334, 0.5941], ["Ga", 0.8282, 0.6628, 0.5953], ["Ga", 0.831, 0.1648, 0.5921], ["N", 0.1612, 0.6572, 0.5774], ["N", 0.3248, 0.9899, 0.5796], ["N", 0.1689, 0.1665, 0.5787], ["N", 0.334, 0.4999, 0.5798], ["N", 0.499, 0.8346, 0.5795], ["N", 0.5044, 0.3305, 0.579], ["N", 0.6647, 0.666, 0.5787], ["N", 0.8305, 0.9994, 0.5789], ["N", 0.6677, 0.1669, 0.5784], ["N", 0.8392, 0.5021, 0.5808], ["N", 0.992, 0.8303, 0.5793], ["N", 0.0022, 0.3317, 0.5807], ["Ga", 0.1648, 0.6642, 0.5372], ["Ga", 0.3322, 0.9983, 0.538], ["Ga", 0.1669, 0.1668, 0.5376], ["Ga", 0.3334, 0.5001, 0.5378], ["Ga", 0.5006, 0.8341, 0.5381], ["Ga", 0.5018, 0.3331, 0.5379], ["Ga", 0.6674, 0.6673, 0.538], ["Ga", 0.8324, 0.0, 0.5379], ["Ga", 0.6671, 0.1674, 0.5377], ["Ga", 0.8353, 0.501, 0.5393], ["Ga", 0.9978, 0.8323, 0.538], ["Ga", 0.0002, 0.3342, 0.5388], ["N", 0.0, 0.5, 0.5243], ["N", 0.1667, 0.8333, 0.5243], ["N", 0.0, 0.0, 0.5243], ["N", 0.1667, 0.3333, 0.5243], ["N", 0.3333, 0.6667, 0.5243], ["N", 0.3333, 0.1667, 0.5243], ["N", 0.5, 0.5, 0.5243], ["N", 0.6667, 0.8333, 0.5243], ["N", 0.5, 0.0, 0.5243], ["N", 0.6667, 0.3333, 0.5243], ["N", 0.8333, 0.6667, 0.5243], ["N", 0.8333, 0.1667, 0.5243], ["Ga", 0.0, 0.5, 0.483], ["Ga", 0.1667, 0.8333, 0.483], ["Ga", 0.0, 0.0, 0.483], ["Ga", 0.1667, 0.3333, 0.483], ["Ga", 0.3333, 0.6667, 0.483], ["Ga", 0.3333, 0.1667, 0.483], ["Ga", 0.5, 0.5, 0.483], ["Ga", 0.6667, 0.8333, 0.483], ["Ga", 0.5, 0.0, 0.483], ["Ga", 0.6667, 0.3333, 0.483], ["Ga", 0.8333, 0.6667, 0.483], ["Ga", 0.8333, 0.1667, 0.483], ["N", 0.1667, 0.6667, 0.4694], ["N", 0.3333, 1.0, 0.4694], ["N", 0.1667, 0.1667, 0.4694], ["N", 0.3333, 0.5, 0.4694], ["N", 0.5, 0.8333, 0.4694], ["N", 0.5, 0.3333, 0.4694], ["N", 0.6667, 0.6667, 0.4694], ["N", 0.8333, 1.0, 0.4694], ["N", 0.6667, 0.1667, 0.4694], ["N", 0.8333, 0.5, 0.4694], ["N", 0.0, 0.8333, 0.4694], ["N", 1.0, 0.3333, 0.4694], ["Ga", 0.1667, 0.6667, 0.4281], ["Ga", 0.3333, 1.0, 0.4281], ["Ga", 0.1667, 0.1667, 0.4281], ["Ga", 0.3333, 0.5, 0.4281], ["Ga", 0.5, 0.8333, 0.4281], ["Ga", 0.5, 0.3333, 0.4281], ["Ga", 0.6667, 0.6667, 0.4281], ["Ga", 0.8333, 1.0, 0.4281], ["Ga", 0.6667, 0.1667, 0.4281], ["Ga", 0.8333, 0.5, 0.4281], ["Ga", 0.0, 0.8333, 0.4281], ["Ga", 1.0, 0.3333, 0.4281], ["N", 0.0, 0.5, 0.4146], ["N", 0.1667, 0.8333, 0.4146], ["N", 0.0, 0.0, 0.4146], ["N", 0.1667, 0.3333, 0.4146], ["N", 0.3333, 0.6667, 0.4146], ["N", 0.3333, 0.1667, 0.4146], ["N", 0.5, 0.5, 0.4146], ["N", 0.6667, 0.8333, 0.4146], ["N", 0.5, 0.0, 0.4146], ["N", 0.6667, 0.3333, 0.4146], ["N", 0.8333, 0.6667, 0.4146], ["N", 0.8333, 0.1667, 0.4146], ["Ga", 0.0, 0.5, 0.3732], ["Ga", 0.1667, 0.8333, 0.3732], ["Ga", 0.0, 0.0, 0.3732], ["Ga", 0.1667, 0.3333, 0.3732], ["Ga", 0.3333, 0.6667, 0.3732], ["Ga", 0.3333, 0.1667, 0.3732], ["Ga", 0.5, 0.5, 0.3732], ["Ga", 0.6667, 0.8333, 0.3732], ["Ga", 0.5, 0.0, 0.3732], ["Ga", 0.6667, 0.3333, 0.3732], ["Ga", 0.8333, 0.6667, 0.3732], ["Ga", 0.8333, 0.1667, 0.3732], ["N", 0.1667, 0.6667, 0.3597], ["N", 0.3333, 1.0, 0.3597], ["N", 0.1667, 0.1667, 0.3597], ["N", 0.3333, 0.5, 0.3597], ["N", 0.5, 0.8333, 0.3597], ["N", 0.5, 0.3333, 0.3597], ["N", 0.6667, 0.6667, 0.3597], ["N", 0.8333, 1.0, 0.3597], ["N", 0.6667, 0.1667, 0.3597], ["N", 0.8333, 0.5, 0.3597], ["N", 0.0, 0.8333, 0.3597], ["N", 1.0, 0.3333, 0.3597], ["H", 0.3333, 1.0, 0.3382], ["H", 0.1667, 0.1667, 0.3382], ["H", 0.3333, 0.5, 0.3382], ["H", 0.5, 0.8333, 0.3382], ["H", 0.6667, 0.6667, 0.3382], ["H", 0.6667, 0.1667, 0.3382], ["H", 0.8333, 0.5, 0.3382], ["H", 0.0, 0.8333, 0.3382], ["H", 1.0, 0.3333, 0.3382], ["Ga", 0.0004, 0.5009, 0.002], ["Ga", 0.17, 0.836, 0.9997], ["Ga", 0.0011, 0.0032, 0.0057], ["Ga", 0.1695, 0.34, 0.9979], ["Ga", 0.3399, 0.6743, 0.9989], ["Ga", 0.3249, 0.1604, 0.0012], ["Ga", 0.4971, 0.4983, 0.9969], ["Ga", 0.6698, 0.8342, 0.9996], ["Ga", 0.498, 0.0079, 0.9981], ["Ga", 0.6671, 0.3344, 0.0006], ["Ga", 0.832, 0.6676, 0.9982], ["Ga", 0.8337, 0.1696, 0.0026], ["N", 0.1692, 0.6673, 0.0133], ["N", 0.3311, 0.9974, 0.015], ["N", 0.1648, 0.1732, 0.014], ["N", 0.336, 0.5048, 0.0123], ["N", 0.5066, 0.843, 0.0125], ["N", 0.4964, 0.3313, 0.012], ["N", 0.6646, 0.663, 0.0125], ["N", 0.8345, 0.0029, 0.0144], ["N", 0.6649, 0.1674, 0.0145], ["N", 0.8348, 0.5044, 0.0141], ["N", 0.0002, 0.8348, 0.0129], ["N", 0.005, 0.3374, 0.0141], ["Ga", 0.1677, 0.6667, 0.0546], ["Ga", 0.3336, 0.9991, 0.0552], ["Ga", 0.1676, 0.1693, 0.0554], ["Ga", 0.3341, 0.501, 0.0538], ["Ga", 0.501, 0.8355, 0.0539], ["Ga", 0.4999, 0.3339, 0.054], ["Ga", 0.666, 0.6652, 0.0539], ["Ga", 0.8321, 0.0001, 0.0557], ["Ga", 0.6651, 0.1661, 0.055], ["Ga", 0.8334, 0.5007, 0.0549], ["Ga", 1.0, 0.8317, 0.0549], ["Ga", 0.0018, 0.3344, 0.055], ["N", 0.0, 0.5, 0.0684], ["N", 0.1667, 0.8333, 0.0684], ["N", 0.0, 0.0, 0.0684], ["N", 0.1667, 0.3333, 0.0684], ["N", 0.3333, 0.6667, 0.0684], ["N", 0.3333, 0.1667, 0.0684], ["N", 0.5, 0.5, 0.0684], ["N", 0.6667, 0.8333, 0.0684], ["N", 0.5, 0.0, 0.0684], ["N", 0.6667, 0.3333, 0.0684], ["N", 0.8333, 0.6667, 0.0684], ["N", 0.8333, 0.1667, 0.0684], ["Ga", 0.0, 0.5, 0.1097], ["Ga", 0.1667, 0.8333, 0.1097], ["Ga", 0.0, 0.0, 0.1097], ["Ga", 0.1667, 0.3333, 0.1097], ["Ga", 0.3333, 0.6667, 0.1097], ["Ga", 0.3333, 0.1667, 0.1097], ["Ga", 0.5, 0.5, 0.1097], ["Ga", 0.6667, 0.8333, 0.1097], ["Ga", 0.5, 0.0, 0.1097], ["Ga", 0.6667, 0.3333, 0.1097], ["Ga", 0.8333, 0.6667, 0.1097], ["Ga", 0.8333, 0.1667, 0.1097], ["N", 0.1667, 0.6667, 0.1232], ["N", 0.3333, 1.0, 0.1232], ["N", 0.1667, 0.1667, 0.1232], ["N", 0.3333, 0.5, 0.1232], ["N", 0.5, 0.8333, 0.1232], ["N", 0.5, 0.3333, 0.1232], ["N", 0.6667, 0.6667, 0.1232], ["N", 0.8333, 1.0, 0.1232], ["N", 0.6667, 0.1667, 0.1232], ["N", 0.8333, 0.5, 0.1232], ["N", 0.0, 0.8333, 0.1232], ["N", 1.0, 0.3333, 0.1232], ["Ga", 0.1667, 0.6667, 0.1646], ["Ga", 0.3333, 1.0, 0.1646], ["Ga", 0.1667, 0.1667, 0.1646], ["Ga", 0.3333, 0.5, 0.1646], ["Ga", 0.5, 0.8333, 0.1646], ["Ga", 0.5, 0.3333, 0.1646], ["Ga", 0.6667, 0.6667, 0.1646], ["Ga", 0.8333, 1.0, 0.1646], ["Ga", 0.6667, 0.1667, 0.1646], ["Ga", 0.8333, 0.5, 0.1646], ["Ga", 0.0, 0.8333, 0.1646], ["Ga", 1.0, 0.3333, 0.1646], ["N", 0.0, 0.5, 0.1781], ["N", 0.1667, 0.8333, 0.1781], ["N", 0.0, 0.0, 0.1781], ["N", 0.1667, 0.3333, 0.1781], ["N", 0.3333, 0.6667, 0.1781], ["N", 0.3333, 0.1667, 0.1781], ["N", 0.5, 0.5, 0.1781], ["N", 0.6667, 0.8333, 0.1781], ["N", 0.5, 0.0, 0.1781], ["N", 0.6667, 0.3333, 0.1781], ["N", 0.8333, 0.6667, 0.1781], ["N", 0.8333, 0.1667, 0.1781], ["Ga", 0.0, 0.5, 0.2195], ["Ga", 0.1667, 0.8333, 0.2195], ["Ga", 0.0, 0.0, 0.2195], ["Ga", 0.1667, 0.3333, 0.2195], ["Ga", 0.3333, 0.6667, 0.2195], ["Ga", 0.3333, 0.1667, 0.2195], ["Ga", 0.5, 0.5, 0.2195], ["Ga", 0.6667, 0.8333, 0.2195], ["Ga", 0.5, 0.0, 0.2195], ["Ga", 0.6667, 0.3333, 0.2195], ["Ga", 0.8333, 0.6667, 0.2195], ["Ga", 0.8333, 0.1667, 0.2195], ["N", 0.1667, 0.6667, 0.233], ["N", 0.3333, 1.0, 0.233], ["N", 0.1667, 0.1667, 0.233], ["N", 0.3333, 0.5, 0.233], ["N", 0.5, 0.8333, 0.233], ["N", 0.5, 0.3333, 0.233], ["N", 0.6667, 0.6667, 0.233], ["N", 0.8333, 1.0, 0.233], ["N", 0.6667, 0.1667, 0.233], ["N", 0.8333, 0.5, 0.233], ["N", 0.0, 0.8333, 0.233], ["N", 1.0, 0.3333, 0.233], ["H", 0.3333, 1.0, 0.2545], ["H", 0.1667, 0.1667, 0.2545], ["H", 0.3333, 0.5, 0.2545], ["H", 0.5, 0.8333, 0.2545], ["H", 0.6667, 0.6667, 0.2545], ["H", 0.6667, 0.1667, 0.2545], ["H", 0.8333, 0.5, 0.2545], ["H", 0.0, 0.8333, 0.2545], ["H", 1.0, 0.3333, 0.2545], ["Si", 0.2088, 0.7475, 0.645], ["O", 0.9214, 0.9812, 0.7808], ["Si", 0.3808, 0.1045, 0.9455], ["O", 0.0012, 0.7927, 0.8521], ["Si", 0.3994, 0.0698, 0.6471], ["N", 0.7078, 0.1948, 0.8346], ["O", 0.7742, 0.6446, 0.6321], ["Hf", 0.2388, 0.2065, 0.7532], ["O", 0.7344, 0.8435, 0.964], ["O", 0.4781, 0.161, 0.8299], ["O", 0.6602, 0.6538, 0.7118], ["O", 0.4171, 0.2521, 0.7307], ["Si", 0.4706, 0.411, 0.9294], ["Si", 0.3702, 0.696, 0.9287], ["Si", 0.2471, 0.4901, 0.7293], ["Si", 0.0043, 0.0805, 0.8071], ["Si", 0.3386, 0.4116, 0.8694], ["O", 0.0142, 0.7052, 0.8969], ["Si", 0.4692, 0.9635, 0.715], ["O", 0.3165, 0.0203, 0.916], ["O", 0.8007, 0.2914, 0.6814], ["O", 0.2619, 0.8878, 0.8679], ["O", 0.8449, 0.2005, 0.965], ["O", 0.2746, 0.9098, 0.6523], ["O", 0.1571, 0.7945, 0.9618], ["O", 0.0489, 0.2722, 0.9122], ["O", 0.5114, 0.0493, 0.6296], ["O", 0.5177, 0.7193, 0.9164], ["O", 0.1903, 0.5763, 0.8069], ["N", 0.6303, 0.3825, 0.7033], ["O", 0.0009, 0.3637, 0.8348], ["O", 0.2823, 0.2793, 0.8472], ["Si", 0.0703, 0.2115, 0.7059], ["O", 0.2603, 0.4942, 0.857], ["Si", 0.5781, 0.1792, 0.8576], ["O", 0.7175, 0.3381, 0.6316], ["N", 0.0027, 0.4351, 0.6384], ["O", 0.9493, 0.7815, 0.7198], ["Si", 0.6016, 0.1861, 0.807], ["O", 0.2154, 0.6746, 0.6762], ["Hf", 0.6438, 0.6697, 0.6542], ["N", 0.151, 0.3901, 0.7006], ["O", 0.8088, 0.9128, 0.7305], ["Si", 0.6205, 0.469, 0.8781], ["O", 0.1787, 0.1562, 0.7102], ["O", 0.1323, 0.2353, 0.7953], ["O", 0.3406, 0.6521, 0.7199], ["O", 0.7888, 0.0377, 0.9181], ["O", 0.8418, 0.8108, 0.8976], ["O", 0.493, 0.4765, 0.6308], ["Si", 0.8778, 0.0364, 0.7531], ["Si", 0.8159, 0.7956, 0.7111], ["O", 0.2581, 0.0931, 0.9659], ["Si", 0.1123, 0.7531, 0.8658], ["O", 0.705, 0.3463, 0.963], ["O", 0.4171, 0.615, 0.6698], ["N", 0.3507, 0.1786, 0.6316], ["Hf", 0.8449, 0.0028, 0.6518], ["Si", 0.2511, 0.2112, 0.816], ["O", 0.2262, 0.5466, 0.9223], ["O", 0.8119, 0.8342, 0.6781], ["O", 0.1116, 0.6165, 0.8558], ["O", 0.4651, 0.2653, 0.935], ["Si", 0.8314, 0.3119, 0.6472], ["Hf", 0.0087, 0.6596, 0.9409], ["O", 0.3082, 0.9258, 0.7168], ["O", 0.6797, 0.3225, 0.7875], ["O", 0.1465, 0.4843, 0.7548], ["Si", 0.3693, 0.945, 0.8945], ["O", 0.8184, 0.163, 0.6333], ["Si", 0.7979, 0.4337, 0.7664], ["O", 0.9943, 0.0223, 0.6296], ["Si", 0.4595, 0.2605, 0.6967], ["Hf", 0.7165, 0.8405, 0.9243], ["O", 0.9443, 0.5005, 0.7831], ["Si", 0.1951, 0.3845, 0.9267], ["Si", 0.6139, 0.0489, 0.7554], ["O", 0.0173, 0.1766, 0.7409], ["O", 0.3486, 0.8078, 0.9101], ["Si", 0.8664, 0.2125, 0.8414], ["N", 0.6081, 0.127, 0.7236], ["O", 0.6029, 0.3163, 0.8745], ["O", 0.4477, 0.1289, 0.6795], ["O", 0.226, 0.3438, 0.6349], ["O", 0.4839, 0.8786, 0.6879], ["O", 0.6151, 0.5029, 0.9111], ["O", 0.5194, 0.0507, 0.88], ["Si", 0.7183, 0.2942, 0.7099], ["O", 0.1186, 0.0495, 0.8224], ["O", 0.2871, 0.6705, 0.6291], ["Si", 0.112, 0.5732, 0.7773], ["O", 0.7722, 0.581, 0.8664], ["O", 0.1685, 0.0092, 0.7603], ["O", 0.9759, 0.4799, 0.9605], ["O", 0.485, 0.4936, 0.9582], ["O", 0.0779, 0.7189, 0.6256], ["O", 0.77, 0.0847, 0.7632], ["Si", 0.8285, 0.3248, 0.952], ["Si", 0.366, 0.3285, 0.6439], ["N", 0.3296, 0.3862, 0.9065], ["O", 0.1874, 0.3454, 0.9595], ["O", 0.8316, 0.3057, 0.9181], ["O", 0.1537, 0.7244, 0.7645], ["O", 0.3952, 0.3395, 0.6777], ["O", 0.3536, 0.4385, 0.742], ["O", 0.4779, 0.0539, 0.9615], ["O", 0.5446, 0.0601, 0.7847], ["O", 0.8638, 0.6692, 0.9596], ["O", 0.7286, 0.5302, 0.7587], ["Hf", 0.1363, 0.8515, 0.7386], ["O", 0.8221, 0.3709, 0.7371], ["Si", 0.3783, 0.7123, 0.6883], ["Si", 0.8823, 0.1961, 0.9073], ["Si", 0.8907, 0.7281, 0.8782], ["O", 0.3608, 0.2507, 0.7907], ["O", 0.9426, 0.1294, 0.685], ["O", 0.8594, 0.1824, 0.8741], ["Si", 0.1443, 0.5096, 0.8383], ["Hf", 0.5711, 0.4785, 0.7339], ["O", 0.5036, 0.8957, 0.7433], ["Hf", 0.177, 0.4699, 0.6589], ["N", 0.6661, 0.8333, 0.6335], ["O", 0.3795, 0.7203, 0.9619], ["O", 0.5053, 0.4932, 0.862], ["O", 0.892, 0.0961, 0.8257]]}, "definitions": "The barrier for holes is the channel's valence edge less the insulator's, and that for electrons is the insulator's conduction edge less the channel's. By our own rule, the glass's valence edge passes over one filled level for every 20 anions, which in oxides usually puts it 0.2 to 0.7 eV under the highest, and with nitrogen can put it further. Its conduction edge passes over up to as many empty levels that are spread over fewer than ten atoms.", "run_times": ["r²SCAN and HSE06 on the channel's crystal (4 atoms): 11 s on 16 vCPUs (Intel Xeon).", "melt, quench and vibrations of the glass with PET-MAD, 6 runs (116 atoms): 3,209 to 3,481 s each on 4 vCPUs (AMD EPYC).", "r²SCAN relaxation of the glass in the DFT code, 6 runs (116 atoms): 228 to 942 s each on 16 vCPUs (AMD EPYC, Intel Xeon).", "levels of the glass in the DFT code, once with HSE06 and twice with dielectric-dependent PBE0, 6 runs (116 atoms): 462 to 1,252 s each on 16 vCPUs (AMD EPYC, Intel Xeon).", "melt and quench of the insulator on the channel with PET-MAD, 10 runs (293 atoms): 1,314 to 7,135 s each on 16 vCPUs (AMD EPYC, Intel Xeon).", "r²SCAN relaxation of the stack in the DFT code, 10 runs (383 atoms): 347 to 635 s each on 16 vCPUs (AMD EPYC, Intel Xeon)."]}